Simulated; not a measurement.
{"formula": "NaAuGa3", "space_group": "I4mm", "property": "orbital make-up of the electronic states", "method": {"name": "r²SCAN, with Löwdin's projections of the states", "program": "our DFT code", "known_error": "In our tests on 61 crystals, our DFT code and VASP agreed within 0.05 eV on a centre and 1 point on a share nine times in ten, but another choice of orbitals often changes a share by 10 to 60% of itself, and typically moves a centre by 0.1 eV, or by 0.3 for an early metal's d and 0.7 for a metal's p."}, "notes": ["Our DFT code projects the states on free atoms' orbitals, made orthogonal by Löwdin's method, and our own script averages over energy, so counts and shares are approximate.", "A shell's centre is the mean energy of the middle 80% of its filled states, over all its element's atoms, and its marks are the means around their 10% and 90% points. Its count includes its share of the bonds, so a formally empty shell has one too.", "Energies are from the Fermi level, and states are counted down to −12 eV, or −17 for Ga 4s and Ga 4p. A shell may have gaps between its marks, so its centre is a mean and needn't be a level. Weight in a distant band can pull a mark far out, and the centre too.", "Densities of states are of both spins, and are converged to about 5%, except beside narrow peaks and in dips. Those at the Fermi level are averaged over about 0.1 eV, so beside a steep edge they take in its tail.", "The rest of the states lies in shells that aren't named, such as most elements' outer s, or in no orbital, as between the atoms. Most metals' empty p shells aren't projected on, so their neighbours' counts and shares take in part of that weight.", "These states are calculated without spin–orbit coupling, which would split Au 5d."], "values": {"filled_shells": {"Au 5d": {"electrons_per_atom": 9.6, "centre_eV": -5.06, "lower_mark_eV": -6.2, "upper_mark_eV": -3.8}, "Ga 4s": {"electrons_per_atom": 1.2, "centre_eV": -6.25, "lower_mark_eV": -9.9, "upper_mark_eV": -1.7}, "Ga 4p": {"electrons_per_atom": 2.2, "centre_eV": -3.45, "lower_mark_eV": -8.2, "upper_mark_eV": -0.5}}, "states_at_the_fermi_level_per_eV_per_atom": 0.37, "mean_states_per_eV_per_atom_in_ranges_from_the_fermi_level": {"−1.5 to 0 eV": 0.36, "−0.3 to 0 eV": 0.38, "0 to 0.3 eV": 0.37, "0 to 1.5 eV": 0.28}, "shares_at_the_fermi_level_percent": {"Ga 4p": 72, "Ga 4s": 12, "Au 5d": 6, "the rest": 10}, "states_at_the_fermi_level_per_eV_per_atom_of_its_element": {"Au 5d": 0.11, "Ga 4s": 0.074, "Ga 4p": 0.44}}, "structure": {"cell": {"a": 4.155, "c": 11.425}, "sites": [["Na", "2a", 0, 0, 0], ["Au", "2a", 0, 0, 0.3975], ["Ga", "2a", 0, 0, 0.6172], ["Ga", "4b", 0, 0.5, 0.2556]], "relaxed_in": "r²SCAN", "starting_structure": "a calculated one from the Alexandria database"}, "ground_state": {"method": "r²SCAN", "program": "our DFT code", "energy_above_hull_meV_per_atom": 23, "magnetic_order": "none"}, "notes_on_the_results": {"notes": ["Within 1.5 eV of the Fermi level the density of states, per eV and atom and averaged over about 0.1 eV, is highest (0.41) at −0.50 eV. Within 1.5 eV of the Fermi level it is lowest (0.17) at +1.30 eV."]}, "run_times": {"this_property": ["Our DFT code, r²SCAN single point with density of states (5 atoms, 9×9×9 k-mesh, 17×17×17 k-mesh for the density of states): 32 s on 4 vCPUs (AMD EPYC)."]}}